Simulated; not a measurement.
{"formula": "ZnCr2F12", "space_group": "P-1", "property": "lattice thermal conductivity", "of": {"temperature_K": 600}, "method": {"name": "the phonons' Boltzmann equation with three-phonon, four-phonon and isotope scattering but none by spins, and wave-like tunnelling between branches, on forces from r²SCAN+U+rVV10", "program": "The DFT code, phono3py 4.13 and FourPhonon 1.3, with our own scripts for the force constants", "known_error": "In our tests near 300 K, some in PBEsol, crystals that were too anharmonic for this method or had imaginary modes came out at 0.3 to 4 times the measured value."}, "notes": ["The crystal is taken as perfectly ordered, and any mixing of its elements on one kind of site, as in a solid solution, would usually lower the conductivity, and greatly if their masses differ widely.", "The forces are those of the ferromagnetic state that was calculated, at 0 K. Heat that the spins carry is left out, and so is their scattering of phonons. That scattering would lower the lattice's part, above all where the spins are disordered. In our test at 300 K, MnF₂, MnO and MnTe, and NiO and Fe₂O₃ with a U, came out at 0.7 to 1.4 times their measured conductivities, but Cr₂O₃ at 3.4 times.", "An element's sites are numbered in the order in which the structure lists them.", "Wavevectors q are in the reciprocal axes of the conventional cell.", "The remaining notes are on the crystal's structure and ground state.", "In our tests on five chlorides and bromides, the gap in r²SCAN with a U was up to 1.5 eV too narrow. We have tested no fluoride, whose gap may be several eV too narrow.", "r²SCAN+U+rVV10 can choose the wrong magnetic order, or give one to a crystal that really has none."], "caution": "Some of these results are doubtful; see the notes after them.", "structure": {"cell": {"a": 4.799, "b": 5.157, "c": 8.349, "alpha": 105.43, "beta": 90.03, "gamma": 116.75}, "sites": [["Zn", "1a", 0, 0, 0], ["Cr", "2i", 0.2628, 0.4891, 0.7353], ["F", "2i", -0.0009, 0.2662, 0.8629], ["F", "2i", 0.0079, 0.7306, 0.4424], ["F", "2i", 0.0645, 0.7238, 0.7968], ["F", "2i", 0.4311, 0.2562, 0.7114], ["F", "2i", 0.4618, 0.2611, 0.0669], ["F", "2i", 0.5042, 0.7361, 0.6349]], "relaxed_in": "r²SCAN+U+rVV10 (U = 1 eV on Cr)", "starting_structure": "a calculated one from the Materials Project"}, "values": {"conductivity_W_per_m_K": null}, "ground_state": {"method": "r²SCAN+U+rVV10", "program": "dft", "energy_above_hull_meV_per_atom": 0, "magnetic_order": "ferromagnetic", "kind_of_order_is_decided_in_this_method": false}, "notes_on_the_results": {"notes": ["Those differ slightly, which adds to the error of any difference between the runs, and can by itself fail a check.", "The conductivity isn't settled, since at 600 K the calculated widths of its phonons are on average 15.2% of their frequencies, counting none as over 100%, and we trust this perturbation theory only up to 8%. Without four-phonon scattering, whose calculated rates are unsure once they are so high, the mean width would be 9.0%. The fitted force constants give no imaginary phonon.", "Much of the heat would pass by tunnelling between modes, which this method overestimates in a crystal of weakly bound layers, chains or molecules. The solution itself came to 0.91 W/(m K), as a mean over directions. That and the figures below may be far off, and count as no values. In our tests, crystals that were too anharmonic mostly came out at 0.4 to 0.9 times their measured conductivities, but CuI at 4 times. The force constants were fitted to the forces in 142 randomly displaced supercells, with Born charges found by perturbation theory with PBEsol+U, on the crystal as relaxed in that, with a U of 2.8 eV on Cr.", "By direction, the solution came to 0.91 W/(m K) along a, 1.04 along b and 0.76 along c, and its principal values are 0.74, 0.91 and 1.07. The lowest lies 5° from the normal to a and b. The lowest isn't settled, since much of it is tunnelling between modes, which this method overestimates across weakly bound layers or chains.", "The heat capacity is 3.30 MJ/(m³ K). In displacements as large as classical thermal motion's, the cubic forces are 26% of the harmonic ones. The strongest bonds set that figure, which says little of a loosely held atom. Over all the modes, most of which carry little heat, the phonons' widths are on average 15.2% of their frequencies, and would be 9.0% without four-phonon scattering. Four-phonon collisions make 32% of the scattering of those that carry the heat.", "Half of the heat is carried by phonons below 46 cm⁻¹, and nine tenths below 502, in a spectrum that reaches 791 and whose widest gap runs from 639 to 688. Half is carried by free paths of over 2.3 nm, in modes that hold 0.88% of the heat capacity. Half is carried by phonons that are faster than 2.1 km/s, and half by those that live longer than 1.1 ps. These medians follow whichever modes still carry the heat, so more scattering can raise them.", "By frequency, in steps of 100 cm⁻¹ from zero, the shares of the heat are 77, 6, 3, 2, 2, 3 and 3%, with 4% above 700. By branch, counted from the lowest at each wavevector, the first 6 carry 23, 28, 22, 2, 1 and 1%, and the other 39 together 23%.", "These are the 8 modes with the largest shares of the heat on this mesh of 495 wavevectors, each with its number of equivalent wavevectors, its frequency, speed and lifetime, and their joint share: branch 3 at q = (0, 1/9, 0), ×2, 36 cm⁻¹, 4.1 km/s, 3.4 ps, 2.8%; branch 3 at q = (1/11, 0, 0), ×2, 28 cm⁻¹, 3.8 km/s, 4.3 ps, 2.8%; branch 2 at q = (1/11, 0, 0), ×2, 17 cm⁻¹, 2.4 km/s, 9.7 ps, 2.5%; branch 3 at q = (1/11, −1/9, 0), ×2, 32 cm⁻¹, 3.9 km/s, 2.6 ps, 2.0%; branch 2 at q = (0, 1/9, 0), ×2, 19 cm⁻¹, 2.4 km/s, 5.5 ps, 1.6%; branch 1 at q = (1/11, −1/9, 0), ×2, 16 cm⁻¹, 2.1 km/s, 6.7 ps, 1.6%; branch 2 at q = (0, 0, 1/5), ×2, 22 cm⁻¹, 2.7 km/s, 3.2 ps, 1.3%; branch 2 at q = (1/11, −1/9, 0), ×2, 18 cm⁻¹, 2.4 km/s, 4.4 ps, 1.3%. The modes nearest Γ also stand for the longer waves that the mesh misses, so their shares, and those of the lowest frequencies, depend on the mesh. The four-phonon rates are sampled at random, so the lifetime and share of a mode that is scattered mostly that way can be far off.", "It would be 24% higher without four-phonon scattering, the same with one isotope of each element, and the same by relaxation times, which treat every collision as resisting the flow. Tunnelling between modes gives 64% of it, or 0.58 W/(m K), which is left out of the shares of the heat above. Our own correction for the longest sound waves, which phono3py's mesh samples poorly, gives 5% of the conductivity. In grains of 100 nm, whose walls scatter every phonon, it is 0.89 W/(m K), or 98% as much. That includes 0.58 W/(m K) of tunnelling, which was calculated again with the walls' scattering added to the modes' widths. Of the heat in those grains, tunnelling aside, half is carried below 47 cm⁻¹ and nine tenths below 515, and the lowest three branches carry 72%. Tunnelling isn't calculated again for the mean values without four-phonon scattering and with one isotope of each element, but is held at 0.58 W/(m K).", "By the fitted force constants, the lowest optical mode at Γ is 82 cm⁻¹, with 76% of its kinetic energy on F (29% on F4 and 16% on F6) and 24% on Cr; and the lowest mode of the waves that double the cell, at q = (0, 0, 1/2), is 29 cm⁻¹, with 55% of its kinetic energy on F (10% on F5 and 10% on F1), 27% on Cr and 19% on Zn. Under 40 cm⁻¹ the fit can be off by tens of cm⁻¹, and can hide a weak instability. A mode can be low because its atoms are heavy, so these shares needn't show which atom is held most loosely.", "At 600 K its phonons are strongly damped. Heat then also shifts their frequencies, which is left out, and can change the value by a third or more.", "A separate calculation of its harmonic spectrum, by frozen waves, found no imaginary mode at its own wavevectors.", "The remaining notes are on the crystal's structure and ground state.", "The magnetic order is undecided, since the lowest states are too close to rank with confidence."]}, "run_times": {"this_property": ["Drawing of randomly displaced supercells: 2 s on 4 vCPUs (AMD EPYC).", "r²SCAN+U+rVV10 single point, 141 runs (spin-polarised): from 14 s (45 atoms, 2×2×2 k-mesh) to 5.2 min (75 atoms, 18 k-points) on 16 vCPUs (AMD EPYC), summing to 2.8 h.", "r²SCAN+U+rVV10 single point, with its SCF unconverged, 2 runs (75 atoms, 2×2×2 k-mesh, spin-polarised): 7.6 to 8.4 min each on 16 vCPUs (AMD EPYC).", "r²SCAN+U+rVV10 single point, 2 runs (75 atoms, 2×2×2 k-mesh, spin-polarised): 15 to 23 min each on 32 vCPUs (Intel Xeon).", "r²SCAN+U+rVV10 single point, 3 runs (75 atoms, 8 k-points, spin-polarised): 27 to 51 min each on 16 vCPUs (AMD EPYC), summing to 1.9 h.", "PBEsol+U single point, 4 runs (15 atoms, spin-polarised): from 9 s (32 k-points, light settings) to 17 s (60 k-points) on 4 vCPUs (AMD EPYC), summing to 51 s.", "PBEsol+U single point (15 atoms, 256 k-points, spin-polarised): 25 s on 16 vCPUs (AMD EPYC).", "PBEsol+U search for the lowest filling of the orbitals, 2 runs (15 atoms, 18 k-points, spin-polarised, light settings): 8 s to 2.2 min each on 4 vCPUs (AMD EPYC).", "PBEsol+U relaxation, 3 runs (15 atoms, spin-polarised): from 13 s (108 k-points, 2 steps) to 55 s (108 k-points, 15 steps) on 16 vCPUs (AMD EPYC), summing to 90 s.", "PBEsol+U single point with band energies, 2 runs (15 atoms, 196 k-points, spin-polarised): 17 s (bands at 37 k-points) and 35 s (bands at 326 k-points) on 16 vCPUs.", "PBEsol+U DFPT permittivity and Born charges with their ground state (15 atoms, 108 k-points, further k-points of its own for the field's response, spin-polarised): 98 s on 16 vCPUs (AMD EPYC).", "phono3py and FourPhonon, phonon Boltzmann transport with three-phonon scattering and randomly sampled four-phonon processes, after a fit of force constants to given forces (15 atoms, 495 three-phonon q-points): 7.5 min on 16 vCPUs (AMD EPYC).", "Together these used 103 vCPU-hours."]}}